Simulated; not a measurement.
{"material": "P6₃/mmc Co(0001) on P6₃/mmc Nd(0001)", "family": "joints between two conductors", "design": {"substrate": "Nd", "film": "Co", "fit": 1}, "method": "One abrupt interface between two stoichiometric slabs in vacuum, at 0 K, with the film strained to the substrate. Indices are on the axes of each space group's standard setting. Each crystal was relaxed beforehand in r²SCAN+rVV10 in VASP. The learned potential PET-MAD ranked its faces and endings, and with D3 chose the arrangement, and but for magnetic metals and some other magnets set the film's thinning and inner displacements and each slab's far face, which DFT holds as they are. r²SCAN+rVV10 in our DFT code (PAW, 480 eV, dipole correction) relaxed up to 6 Å on each side of the interface, and the same atoms of each slab alone, for up to three pairs of endings. The values are those of the pair with the highest work of separation less the cost of its two cuts, which is the potential's less what the bare slabs gain in DFT.", "check_against_measurements": {"summary": "The works were compared with published values for 30 pairs. The 6 pairs of solid elements, whose values rest on estimated surface energies, were 0.27 J/m² off (root mean square), but the 24 of a metal on a carbide, nitride or boride, mostly measured as liquid drops and then raised by 28% (the median by which the solid metals' calculated surface energies exceed their liquids' measured surface tensions), were 1.3 J/m² too high on average, and their differences hardly beat predicting none (1.15 against 1.26 J/m²). The work functions of 41 faces, nearly all of elements, were 0.31 eV off, and 0.11 eV too low on average. Works between other compounds, and the distance, are unchecked. About a fifth of the library was added after this comparison: most of its magnets, ordered alloys and semimetals, every crystal of over 24 atoms, and those with Pr, Nd or a noble gas.", "properties": {"work of separation": {"bar": "missed, with an error in a change of 1.18 J/m², against a bar of 0.45 and 1.44 for predicting no change", "least_change_taken_as_resolved": "1.45 J/m²"}, "contact potential": {"bar": "missed, with an error in a change of 0.41 eV, against a bar of 0.30 and 0.82 for predicting no change", "least_change_taken_as_resolved": "0.45 eV"}}}, "warnings": ["The 4f electrons of Nd are held in the core, as for a trivalent atom, by pslibrary's PAW files with an added f projector that was set by agreement with VASP.", "Nothing tests how far the two crystals would react in time, or whether this interface could be grown. Other faces, endings or oxygen contents can give very different values."], "caution": "Some of these results are doubtful; see the notes after them.", "substrate": {"formula": "Nd", "space_group": "P6_3/mmc", "lattice_lengths_A": [3.691, 3.691, 11.843], "face": "(0001)", "cells_in_the_ending": 1, "outer_planes_before_relaxing": "Nd, Nd at 3.0 Å", "bare_work_function_eV": 3.35}, "film": {"formula": "Co", "space_group": "P6_3/mmc", "lattice_lengths_A": [2.466, 2.466, 4.003], "face": "(0001)", "cells_in_the_ending": 1, "outer_planes_before_relaxing": "Co, Co at 2.0 Å", "note": "The lattice lengths are the unstrained crystal's, and the bare levels the strained film's.", "bare_work_function_eV": 5.1}, "fit": "9 cells of Co(0001) on 4 of Nd(0001), with [2-1-10] along [11-20], in 47.2 Å² and 70 atoms; the film is strained by −0.2% and −0.2% in the plane and +0.3% along its normal", "values": {"work_of_separation_J_per_m2": 3.13, "shortest_distance_across_A": 2.66, "contact_potential_eV": 1.75}, "standard_errors": {}, "definitions": {"work_of_separation_J_per_m2": "The energy to part the interface into two relaxed slabs, with the film still strained.", "shortest_distance_across_A": "The shortest distance between an atom of the substrate and one of the film.", "contact_potential_eV": "The film's work function less the substrate's, on the bare faces that join."}, "search": ["the learned potential PET-MAD, with D3's dispersion, relaxed 32 placings, and has a work of separation of 4.05 J/m² for this one", "Nd ends, before relaxing and in one cell of its face, in Nd, Nd at 3.0 Å", "Co ends, before relaxing and in one cell of its face, in Co, Co at 2.0 Å", "the potential has no spin, and was given La in place of Nd and Ni in place of Co", "in the search, ferromagnetic Co kept its bulk's structure throughout"], "other_endings": [], "bonding": "shortest distance across 2.66 Å (Co–Nd, the film's atom first); contacts within 1.17 times their covalent radii and 0.7 Å of both atoms' shortest: Co–Nd 27.6 per nm² at 2.66–3.35 Å", "structure": {"cell_A": [[7.381, 0.0, 0.0], [-3.691, 6.392, 0.0], [0.0, 0.0, 34.56]], "symbols": "Nd Nd Nd Nd Nd Nd Nd Nd Nd Nd Nd Nd Nd Nd Nd Nd Co Co Co Co Co Co Co Co Co Co Co Co Co Co Co Co Co Co Co Co Co Co Co Co Co Co Co Co Co Co Co Co Co Co Co Co Co Co Co Co Co Co Co Co Co Co Co Co Co Co Co Co Co Co", "substrate_atoms": 16, "positions_from_the_learned_potential_A": [[0.01, 2.12, 6.77], [-3.68, 6.38, 9.58], [0.32, 2.13, 12.49], [4.93, 0.51, 15.54], [-1.83, 5.32, 6.77], [-1.83, 3.19, 9.58], [-1.52, 5.32, 12.47], [3.09, 3.69, 15.45], [3.7, 2.12, 6.77], [0.02, 6.38, 9.58], [4.01, 2.12, 12.56], [1.25, 0.49, 15.54], [1.86, 5.32, 6.77], [1.86, 3.19, 9.58], [2.17, 5.31, 12.52], [-0.59, 3.7, 15.54], [3.13, 2.3, 27.79], [1.9, 1.59, 25.79], [3.13, 2.3, 23.78], [1.9, 1.59, 21.77], [3.13, 2.3, 19.77], [1.9, 1.59, 17.76], [5.59, 2.3, 27.79], [4.36, 1.59, 25.79], [5.59, 2.3, 23.78], [4.36, 1.59, 21.77], [5.59, 2.3, 19.77], [4.36, 1.59, 17.76], [0.67, 2.3, 27.79], [-0.56, 1.59, 25.79], [0.67, 2.3, 23.78], [-0.56, 1.59, 21.77], [0.67, 2.3, 19.77], [-0.56, 1.59, 17.76], [4.36, 0.17, 27.79], [-0.56, 5.85, 25.79], [4.36, 0.17, 23.78], [-0.56, 5.85, 21.77], [4.36, 0.17, 19.77], [-0.56, 5.85, 17.76], [6.82, 0.17, 27.79], [1.9, 5.85, 25.79], [6.82, 0.17, 23.78], [1.9, 5.85, 21.77], [6.82, 0.17, 19.77], [1.9, 5.85, 17.76], [1.9, 0.17, 27.79], [-3.02, 5.85, 25.79], [1.9, 0.17, 23.78], [-3.02, 5.85, 21.77], [1.9, 0.17, 19.77], [-3.02, 5.85, 17.76], [1.9, 4.43, 27.79], [0.67, 3.72, 25.79], [1.9, 4.43, 23.78], [0.67, 3.72, 21.77], [1.9, 4.43, 19.77], [0.67, 3.72, 17.76], [4.36, 4.43, 27.79], [3.13, 3.72, 25.79], [4.36, 4.43, 23.78], [3.13, 3.72, 21.77], [4.36, 4.43, 19.77], [3.13, 3.72, 17.76], [-0.56, 4.43, 27.79], [-1.79, 3.72, 25.79], [-0.56, 4.43, 23.78], [-1.79, 3.72, 21.77], [-0.56, 4.43, 19.77], [-1.79, 3.72, 17.76]], "relaxed_positions_A": [[0.01, 2.12, 6.77], [-3.68, 6.38, 9.58], [0.1, 2.05, 12.5], [5.1, 0.65, 15.4], [-1.83, 5.32, 6.77], [-1.83, 3.19, 9.58], [-1.79, 5.22, 12.46], [3.24, 3.83, 15.36], [3.7, 2.12, 6.77], [0.02, 6.38, 9.58], [3.78, 2.02, 12.47], [1.39, 0.64, 15.44], [1.86, 5.32, 6.77], [1.86, 3.19, 9.58], [1.92, 5.25, 12.47], [-0.45, 3.86, 15.44], [3.13, 2.3, 27.89], [1.9, 1.59, 25.88], [3.13, 2.3, 23.88], [1.9, 1.58, 21.91], [3.13, 2.28, 19.89], [1.92, 1.62, 17.91], [5.59, 2.3, 27.89], [4.36, 1.59, 25.88], [5.59, 2.3, 23.88], [4.37, 1.58, 21.91], [5.6, 2.29, 19.83], [4.33, 1.62, 17.89], [0.67, 2.3, 27.89], [-0.56, 1.59, 25.88], [0.67, 2.3, 23.88], [-0.56, 1.59, 21.91], [0.65, 2.29, 19.84], [-0.56, 1.59, 17.82], [4.36, 0.17, 27.89], [-0.56, 5.85, 25.88], [4.36, 0.17, 23.88], [-0.56, 5.85, 21.89], [4.36, 0.17, 19.83], [-0.56, 5.85, 17.84], [6.82, 0.17, 27.89], [1.9, 5.85, 25.88], [6.82, 0.17, 23.88], [1.9, 5.85, 21.91], [6.82, 0.18, 19.83], [1.91, 5.81, 17.88], [1.9, 0.17, 27.89], [-3.02, 5.85, 25.88], [1.9, 0.17, 23.88], [-3.02, 5.85, 21.91], [1.9, 0.16, 19.83], [-3.04, 5.82, 17.87], [1.9, 4.43, 27.89], [0.67, 3.72, 25.88], [1.9, 4.43, 23.88], [0.67, 3.71, 21.91], [1.88, 4.44, 19.88], [0.71, 3.71, 17.9], [4.36, 4.43, 27.89], [3.13, 3.72, 25.88], [4.36, 4.43, 23.88], [3.13, 3.72, 21.92], [4.38, 4.44, 19.87], [3.13, 3.72, 18.02], [-0.56, 4.43, 27.89], [-1.79, 3.72, 25.88], [-0.56, 4.43, 23.88], [-1.79, 3.71, 21.91], [-0.56, 4.43, 19.82], [-1.83, 3.71, 17.88]], "largest_force_eV_per_A": 0.198}, "notes_on_the_results": {"warnings": ["The joined cell has rearranged, moving an atom of Nd in Nd by 2.4 Å, and another search could end elsewhere.", "Relaxation hadn't settled in the joined cell (0.20 eV/Å)."]}, "run_times": ["structure search with the learned potential PET-MAD and D3 (70 atoms): 136 s on 16 vCPUs (AMD EPYC).", "r²SCAN+rVV10 relaxation of a slab in our DFT code, 3 runs (70 atoms): 4,948 to 7,810 s each on 16 vCPUs (AMD EPYC, Intel Xeon).", "r²SCAN+rVV10 single point of a slab in our DFT code (70 atoms): 6,088 s on 60 vCPUs (Intel Xeon).", "r²SCAN+rVV10 relaxation of a slab in our DFT code (16 atoms): 246 s on 16 vCPUs (AMD EPYC).", "r²SCAN+rVV10 single point of a slab in our DFT code (16 atoms): 42 s on 16 vCPUs (AMD EPYC).", "r²SCAN+rVV10 relaxation of a slab in our DFT code (54 atoms): 191 s on 16 vCPUs (AMD EPYC).", "r²SCAN+rVV10 single point of a slab in our DFT code (54 atoms): 142 s on 16 vCPUs (Intel Xeon).", "a step, with no result as it stopped with an error, 2 runs: 1,813 to 1,944 s each on 16 vCPUs (AMD EPYC)."]}